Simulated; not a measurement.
{"formula": "Pb7SnTe8", "space_group": "Fm-3m", "property": "refractive index and optical absorption", "method": {"name": "r²SCAN+rVV10 by independent particles, moved to HSE06's gap, without excitons, local fields, phonons or spin–orbit coupling", "program": "dft", "known_error": "In our test on PbTe, whose gap spin–orbit coupling nearly closes, this method falsely made it a solar cell of 28% efficiency."}, "notes": ["The onsets share the error of HSE06's gap. In our tests on 56 compounds of Tl, Pb or Bi, HSE06 without spin–orbit coupling missed the measured gap by 0.5 eV on average, and was usually too wide.", "The remaining notes are on the crystal's structure and ground state.", "Without spin–orbit coupling, the gap in r²SCAN+rVV10 of a compound of Pb, Bi or Po can be far wider than the real one, as it is in PbTe and Bi₂Te₃.", "With spin–orbit coupling a gap in r²SCAN+rVV10 is usually too narrow, so it needn't be nearer the real one than the gap without."], "caution": "Some of these results are doubtful; see the notes after them.", "structure": {"cell": {"a": 12.943}, "sites": [["Pb", "4a", 0, 0, 0], ["Pb", "24d", 0, 0.25, 0.25], ["Sn", "4b", 0.5, 0.5, 0.5], ["Te", "8c", 0.25, 0.25, 0.25], ["Te", "24e", 0.2527, 0, 0]], "relaxed_in": "r²SCAN+rVV10", "starting_structure": "an ordered model of a disordered alloy, made by putting other elements into a structure from the Materials Project or the Crystallography Open Database and relaxing it with the learned potential PET-OMat"}, "values": {"refractive_index_at_long_wavelengths": 4.89, "electronic_permittivity": 23.9, "refractive_index_at_589_nm": 7.64, "abbe_number": null, "onset_of_direct_absorption_at_1_per_μm_eV": 1.11, "onset_above_band_gap_eV": 0.38, "onset_of_direct_absorption_at_10_per_μm_eV": 1.54, "direct_absorption_at_589_nm_per_μm": 83, "efficiency_of_an_ideal_solar_cell_0.5_μm_thick_by_direct_absorption_percent": 19.1}, "ground_state": {"method": "r²SCAN+rVV10", "program": "dft", "energy_above_hull_meV_per_atom": 2, "magnetic_order": "none"}, "notes_on_the_results": {"notes": ["Spin–orbit coupling takes much of HSE06's gap, so this spectrum, which lacks it, may be far from the real one.", "Every transition is moved up by 0.14 eV, which makes the least direct gap 0.73 eV, as in HSE06. That is also its band gap.", "The transition across r²SCAN+rVV10's least direct gap, at Γ, is allowed: its Kane energy 2|p|²/m is 1.75 eV, as a mean over polarisations. That is summed over the 3 transitions within about 0.03 eV of the lowest.", "Direct absorption that is under 1 per μm, but can still matter in a thick piece, begins at the least direct gap of 0.73 eV.", "Up to 8 eV, the mean ε₂, smoothed, has peaks of 67 at 2.3 eV, 4.9 at 6.6 eV and 5.2 at 7.2 eV.", "Light of 589 nm lies above the direct gap, so the index there is the real part of a complex one, which we haven't tested and which can change fast with the wavelength. The index doesn't rise from 656 nm to 486, where it is 7.48 and 4.17, so it has no Abbe number.", "Sunlight (AM1.5G) offers 58.9 mA/cm² above the band gap of 0.73 eV, of which a film 500 nm thick on a mirror, with no reflection at its front, absorbs 46.4. With only the radiative loss of a perfect absorber with that gap, a film's efficiency would be 19.1%.", "Spin–orbit coupling, which is left out, leaves little or no band gap, and may move the onsets too. A solar cell's efficiency could be far from this one."]}, "run_times": {"this_property": ["HSE06 single point with band energies (16 atoms, 3×3×3 k-mesh, bands at 1 k-point): 28 s on 16 vCPUs (AMD EPYC).", "r²SCAN+rVV10 single point with independent-particle optics, 2 runs (16 atoms, 4×4×4 k-mesh): 32 s (1 k-point for the optics, 27 empty bands) and 5.8 min (93 empty bands) on 4 vCPUs (AMD EPYC).", "Together these used 33 vCPU-minutes."]}}